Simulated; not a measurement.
{"formula": "In3AlP4", "space_group": "P-43m", "property": "second-order optical susceptibility", "method": {"name": "r²SCAN perturbation theory to third order, for the electrons at low frequency with the ions held", "program": "The DFT code, with our own scripts for the figures over directions", "known_error": "In our tests on 17 crystals with gaps over 1.5 eV in r²SCAN, a main entry was typically 15% from the one measured with infrared light and at worst 3 times it, in NaNO₂, and small entries were far rougher."}, "notes": ["The response has local fields but no excitons, and keeps r²SCAN's own gap, which is about 1.7 eV on its k-mesh, though a mesh can miss the band edges.", "d is half of χ⁽²⁾, in Voigt's notation with x, y and z along a, b and c. Symmetry, and Kleinman's at low frequency, gives the entries that aren't listed, and all change sign in the inverted crystal.", "A powder's d is Kurtz and Perry's root mean square over orientations, which ignores phase matching. The largest d is a size, without its sign.", "A direction in square brackets is a lattice vector's.", "The remaining notes are on the crystal's structure and ground state.", "The gap in r²SCAN is typically 20 to 30% too narrow, by our tests."], "values": {"powder_d_pm_per_V": 38.9, "largest_d_with_pump_and_harmonic_polarised_alike_pm_per_V": 53.2, "light_polarised_for_that_d": "along [111]", "d_pm_per_V": {"d14": 46.1}, "refractive_index": 2.987, "miller_ratio_pm_per_V": 0.078}, "structure": {"cell": {"a": 5.793}, "sites": [["In", "3c", 0, 0.5, 0.5], ["Al", "1a", 0, 0, 0], ["P", "4e", 0.2386, 0.2386, 0.2386]], "relaxed_in": "r²SCAN", "starting_structure": "a calculated one from the Alexandria database"}, "ground_state": {"method": "r²SCAN", "program": "dft", "energy_above_hull_meV_per_atom": 9, "magnetic_order": "none"}, "notes_on_the_results": {"notes": ["Miller's ratio is the powder's d over the cube of the mean linear susceptibility. The run bounds its own numerical error at 0.03 pm/V in an entry of d."]}, "run_times": {"this_property": ["r²SCAN DFPT Raman tensors and χ⁽²⁾ with their ground state (8 atoms, 4×4×4 k-mesh, 7×7×7 k-mesh for the density and further k-points of its own for the field's response): 99 s on 16 vCPUs (AMD EPYC)."]}}